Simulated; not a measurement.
{"formula": "Na2Fe(HPO3)2", "space_group": "Pnma", "property": "orbital make-up of the electronic states", "method": {"name": "r²SCAN+U (U = 2.5 eV on Fe), with Löwdin's projections of the states", "program": "our DFT code", "known_error": "In our tests on eleven compounds of Cr to Ni, VASP's U, which acts on other orbitals than our DFT code's, gave the d states 1 to 9 points more of the valence edge, in one made the lowest empty state another band's, and moved the d states' centre up by up to 0.4 eV and the anion's p down by up to 0.6 in the five where those were compared, while another choice of orbitals often changes a share by 10 to 60% of itself."}, "notes": ["Our DFT code projects the states on free atoms' orbitals, made orthogonal by Löwdin's method, and our own script averages over energy, so counts and shares are approximate.", "A shell's centre is the mean energy of the middle 80% of its filled states, over all its element's atoms, and its marks are the means around their 10% and 90% points. Its count includes its share of the bonds, so a formally empty shell has one too.", "What a shell has below the lowest energy that is counted, as in the 2s bands of N, O and F, is left out, so its count can be short.", "Energies are from the valence-band top, and states are counted down to −12 eV. A shell may have gaps between its marks, so its centre is a mean and needn't be a level. Weight in a distant band can pull a mark far out, and the centre too.", "The U lowers the filled states of the shell that it acts on and raises the empty ones, so these figures depend on its size.", "The shares of the highest filled and the lowest empty state are means over any states that are degenerate with them. Those within 0.3 eV can differ, since a flatter band nearby can outweigh that state.", "The rest of the states lies in shells that aren't named, such as most elements' outer s, or in no orbital, as between the atoms. Most metals' empty p shells aren't projected on, so their neighbours' counts and shares take in part of that weight.", "The remaining notes are on the crystal's structure and ground state.", "In our tests on oxides, the gap in r²SCAN with a U missed measured ones by 0.5 eV on average, and was about as often too wide as too narrow.", "r²SCAN+U can choose the wrong magnetic order, or give one to a crystal that really has none."], "caution": "The crystal's structure or ground state is in some doubt; see the notes after the results.", "structure": {"cell": {"a": 12.046, "b": 5.466, "c": 9.208}, "sites": [["Na", "4c", 0.0953, 0.25, 0.2289], ["Na", "4c", 0.2199, 0.25, 0.8241], ["Fe", "4c", 0.3377, 0.25, 0.1365], ["H", "4c", 0.0775, 0.25, 0.4982], ["H", "4c", 0.4323, 0.25, 0.4902], ["P", "4c", 0.0161, 0.25, 0.6274], ["P", "4c", 0.3159, 0.25, 0.5047], ["O", "4c", 0.2661, 0.25, 0.3526], ["O", "4c", 0.3942, 0.25, 0.9151], ["O", "8d", 0.0517, 0.0211, 0.7113], ["O", "8d", 0.2119, 0.5176, 0.0899]], "relaxed_in": "r²SCAN+U (U = 2.5 eV on Fe)", "starting_structure": "a measured one from the Crystallography Open Database"}, "values": {"filled_shells": {"Fe 3d": {"electrons_per_atom": 6.2, "centre_eV": -3.25, "lower_mark_eV": -6.2, "upper_mark_eV": -0.3}, "H 1s": {"electrons_per_atom": 1.1, "centre_eV": -5.77, "lower_mark_eV": -10.0, "upper_mark_eV": -2.8}, "P 3p": {"electrons_per_atom": 1.5, "centre_eV": -7.05, "lower_mark_eV": -9.2, "upper_mark_eV": -4.6}, "O 2p": {"electrons_per_atom": 5.1, "centre_eV": -4.46, "lower_mark_eV": -7.7, "upper_mark_eV": -2.3}}, "shares_within_0.3_eV_of_the_valence_band_top_percent": {"Fe 3d": 91, "O 2p": 7, "the rest": 1}, "shares_within_0.3_eV_of_the_conduction_band_bottom_percent": {"Fe 3d": 94, "O 2p": 3, "P 3p": 1, "the rest": 2}, "shares_of_the_highest_filled_state_percent": {"Fe 3d": 91, "O 2p": 7, "the rest": 1}, "shares_of_the_lowest_empty_state_percent": {"Fe 3d": 93, "O 2p": 2, "P 3p": 2, "the rest": 3}}, "ground_state": {"method": "r²SCAN+U", "program": "our DFT code", "energy_above_hull_meV_per_atom": 0, "magnetic_order": "antiferromagnetic"}, "notes_on_the_results": {"notes": ["The remaining notes are on the crystal's structure and ground state.", "The electrons with a U may settle in several states, and this is the lowest that a search found in this cell."]}, "run_times": {"this_property": ["Our DFT code, r²SCAN+U single point with density of states (104 atoms, 3×3×3 k-mesh, 150-point k-mesh for the density of states, spin-polarised): 17 min on 16 vCPUs (AMD EPYC)."]}}